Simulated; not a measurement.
{"material": "amorphous Ga₀.₆Ca₀.₄O₁.₁₁N₀.₁₂ on GaN", "family": "amorphous insulators on GaN and silicon carbide", "design": {"channel": "GaN", "host": "Ga", "guest": "Ca", "share": 0.4, "nitrogen": 0.1}, "what": "one periodic stack of amorphous Ga₀.₆Ca₀.₄O₁.₁₁N₀.₁₂ and GaN(0001), with two interfaces", "formula": "Ca23Ga154H18N128O71", "method": "Quenched from the melt with the learned potential PET-MAD, and partly relaxed in r²SCAN with the channel's inner planes held. The barriers use this stack's line-up, HSE06 edges for the channel, and dielectric-dependent PBE0 edges for the vibrating glass. The channel is two mirrored halves, whose backs are capped with hydrogen and face each other across a gap.", "check_against_measurements": {"summary": "Barriers for holes were compared with 18 photoemission values from three groups, mostly of simple oxides on GaN. A change of insulator within one group's values was 0.63 eV off, against 1.03 eV for predicting no change, but among the metal oxides alone it was hardly better than predicting no change. Barriers for electrons failed the same check (1.6 eV off, no better than no change), and oxynitrides, the interface's own dipole and the other properties are unchecked.", "properties": {"barrier for holes": {"bar": "missed, with an error in a change of 0.63 eV, where 0.5 was allowed and predicting no change gives 1.03", "least_change_taken_as_resolved": "0.65 eV"}}, "failed": {"barrier for electrons": "an error in a change of 1.63 eV, against a bar of 0.50 and 1.60 for predicting no change"}}, "known_limit": "Against 12 measured cases on GaN and SiC, ten of this method's conduction edges were within about 0.8 eV, as often high as low. MgO's was about 3 eV too low, and that of an oxide of Al and Ti 1.5 eV too high. So a change in the barrier for electrons between insulators was no better than predicting none.", "caveats": ["By our own rule, a cell is partly crystallised if its cations' strongest Bragg peak is over half a perfect crystal's. Glassy ones have 0.15 to 0.4 of it, and some lie between.", "The hybrid's gaps of these glasses can miss those of real films by about 2 eV either way. Silica's is 9.9 eV against a measured 8.9 (Afanas'ev and Stesmans, 2000), and MgO's barriers on GaN are 2.3 eV for holes and 0.1 for electrons, against a measured 1.2 and 2.8 (Supardan and colleagues, 2019)."], "against_photoemission": "This very pair wasn't compared. In the check's Ga₂O₃ on GaN, the insulator's conduction edge over the channel's valence edge is 0.38 eV below one group's measured value, and the barrier for holes is within 0.1 eV of one group's measured value. Nitrogen moves the valence edge, and this design may miss by another amount.", "quench_ps": 13.8, "partly_crystallised": false, "strongest_bragg_peak_of_the_cations": 0.273, "barriers_ev": {"electrons": 1.197, "holes": 0.157}, "r2scan_gap_at_one_k_point_ev": 1.699, "largest_force_left_ev_angstrom": 0.072, "structure_from_learned_potential": {"lattice_angstrom": [[9.567, 5.524, 0.0], [-9.567, 5.524, 0.0], [0.0, 0.0, 49.055]], "sites_fractional": [["Ga", 0.9985, 0.5032, 0.5703], ["Ga", 0.1681, 0.8395, 0.5727], ["Ga", 0.0069, 0.0096, 0.5739], ["Ga", 0.1645, 0.3383, 0.572], ["Ga", 0.3344, 0.6732, 0.5705], ["Ga", 0.3375, 0.1716, 0.5724], ["Ga", 0.4964, 0.5035, 0.5721], ["Ga", 0.6722, 0.8417, 0.5707], ["Ga", 0.5024, 0.0049, 0.5706], ["Ga", 0.6649, 0.3401, 0.5735], ["Ga", 0.8344, 0.6729, 0.5718], ["Ga", 0.8341, 0.1699, 0.572], ["N", 0.1676, 0.6737, 0.5591], ["N", 0.3347, 0.0044, 0.5591], ["N", 0.1717, 0.1732, 0.5597], ["N", 0.3318, 0.5045, 0.5587], ["N", 0.503, 0.8385, 0.5582], ["N", 0.4987, 0.3387, 0.5589], ["N", 0.6645, 0.6695, 0.5596], ["N", 0.8399, 0.006, 0.5588], ["N", 0.668, 0.1733, 0.5597], ["N", 0.8307, 0.5049, 0.5586], ["N", 0.0028, 0.8407, 0.5595], ["N", 0.9986, 0.3353, 0.5579], ["Ga", 0.1667, 0.6679, 0.519], ["Ga", 0.333, 0.0004, 0.5191], ["Ga", 0.1671, 0.1672, 0.5196], ["Ga", 0.3331, 0.5, 0.5189], ["Ga", 0.5005, 0.8339, 0.5186], ["Ga", 0.4999, 0.3339, 0.5192], ["Ga", 0.6662, 0.6665, 0.5192], ["Ga", 0.8351, 0.0012, 0.5191], ["Ga", 0.6675, 0.1683, 0.5194], ["Ga", 0.8323, 0.5002, 0.5192], ["Ga", 0.0006, 0.8347, 0.5195], ["Ga", 0.9999, 0.3332, 0.5187], ["N", 0.0, 0.5, 0.506], ["N", 0.1667, 0.8333, 0.506], ["N", 0.0, 0.0, 0.506], ["N", 0.1667, 0.3333, 0.506], ["N", 0.3333, 0.6667, 0.506], ["N", 0.3333, 0.1667, 0.506], ["N", 0.5, 0.5, 0.506], ["N", 0.6667, 0.8333, 0.506], ["N", 0.5, 0.0, 0.506], ["N", 0.6667, 0.3333, 0.506], ["N", 0.8333, 0.6667, 0.506], ["N", 0.8333, 0.1667, 0.506], ["Ga", 0.0, 0.5, 0.4661], ["Ga", 0.1667, 0.8333, 0.4661], ["Ga", 0.0, 0.0, 0.4661], ["Ga", 0.1667, 0.3333, 0.4661], ["Ga", 0.3333, 0.6667, 0.4661], ["Ga", 0.3333, 0.1667, 0.4661], ["Ga", 0.5, 0.5, 0.4661], ["Ga", 0.6667, 0.8333, 0.4661], ["Ga", 0.5, 0.0, 0.4661], ["Ga", 0.6667, 0.3333, 0.4661], ["Ga", 0.8333, 0.6667, 0.4661], ["Ga", 0.8333, 0.1667, 0.4661], ["N", 0.1667, 0.6667, 0.453], ["N", 0.3333, 1.0, 0.453], ["N", 0.1667, 0.1667, 0.453], ["N", 0.3333, 0.5, 0.453], ["N", 0.5, 0.8333, 0.453], ["N", 0.5, 0.3333, 0.453], ["N", 0.6667, 0.6667, 0.453], ["N", 0.8333, 1.0, 0.453], ["N", 0.6667, 0.1667, 0.453], ["N", 0.8333, 0.5, 0.453], ["N", 0.0, 0.8333, 0.453], ["N", 1.0, 0.3333, 0.453], ["Ga", 0.1667, 0.6667, 0.4131], ["Ga", 0.3333, 1.0, 0.4131], ["Ga", 0.1667, 0.1667, 0.4131], ["Ga", 0.3333, 0.5, 0.4131], ["Ga", 0.5, 0.8333, 0.4131], ["Ga", 0.5, 0.3333, 0.4131], ["Ga", 0.6667, 0.6667, 0.4131], ["Ga", 0.8333, 1.0, 0.4131], ["Ga", 0.6667, 0.1667, 0.4131], ["Ga", 0.8333, 0.5, 0.4131], ["Ga", 0.0, 0.8333, 0.4131], ["Ga", 1.0, 0.3333, 0.4131], ["N", 0.0, 0.5, 0.4001], ["N", 0.1667, 0.8333, 0.4001], ["N", 0.0, 0.0, 0.4001], ["N", 0.1667, 0.3333, 0.4001], ["N", 0.3333, 0.6667, 0.4001], ["N", 0.3333, 0.1667, 0.4001], ["N", 0.5, 0.5, 0.4001], ["N", 0.6667, 0.8333, 0.4001], ["N", 0.5, 0.0, 0.4001], ["N", 0.6667, 0.3333, 0.4001], ["N", 0.8333, 0.6667, 0.4001], ["N", 0.8333, 0.1667, 0.4001], ["Ga", 0.0, 0.5, 0.3602], ["Ga", 0.1667, 0.8333, 0.3602], ["Ga", 0.0, 0.0, 0.3602], ["Ga", 0.1667, 0.3333, 0.3602], ["Ga", 0.3333, 0.6667, 0.3602], ["Ga", 0.3333, 0.1667, 0.3602], ["Ga", 0.5, 0.5, 0.3602], ["Ga", 0.6667, 0.8333, 0.3602], ["Ga", 0.5, 0.0, 0.3602], ["Ga", 0.6667, 0.3333, 0.3602], ["Ga", 0.8333, 0.6667, 0.3602], ["Ga", 0.8333, 0.1667, 0.3602], ["N", 0.1667, 0.6667, 0.3471], ["N", 0.3333, 1.0, 0.3471], ["N", 0.1667, 0.1667, 0.3471], ["N", 0.3333, 0.5, 0.3471], ["N", 0.5, 0.8333, 0.3471], ["N", 0.5, 0.3333, 0.3471], ["N", 0.6667, 0.6667, 0.3471], ["N", 0.8333, 1.0, 0.3471], ["N", 0.6667, 0.1667, 0.3471], ["N", 0.8333, 0.5, 0.3471], ["N", 0.0, 0.8333, 0.3471], ["N", 1.0, 0.3333, 0.3471], ["H", 0.3333, 1.0, 0.3263], ["H", 0.1667, 0.1667, 0.3263], ["H", 0.3333, 0.5, 0.3263], ["H", 0.5, 0.8333, 0.3263], ["H", 0.6667, 0.6667, 0.3263], ["H", 0.6667, 0.1667, 0.3263], ["H", 0.8333, 0.5, 0.3263], ["H", 0.0, 0.8333, 0.3263], ["H", 1.0, 0.3333, 0.3263], ["Ga", 0.0042, 0.4969, 0.0011], ["Ga", 0.167, 0.8248, 0.9983], ["Ga", 0.9999, 0.002, 0.9974], ["Ga", 0.1699, 0.3304, 0.999], ["Ga", 0.3328, 0.6615, 0.9985], ["Ga", 0.3306, 0.1573, 0.9969], ["Ga", 0.4977, 0.4947, 0.0001], ["Ga", 0.666, 0.8291, 0.9992], ["Ga", 0.499, 0.9958, 0.0073], ["Ga", 0.6653, 0.3306, 0.0011], ["Ga", 0.8345, 0.6641, 0.0073], ["Ga", 0.8357, 0.1679, 0.0018], ["N", 0.1673, 0.6632, 0.0137], ["N", 0.3298, 0.9928, 0.0132], ["N", 0.1678, 0.1611, 0.012], ["N", 0.3346, 0.4976, 0.0138], ["N", 0.5006, 0.829, 0.0132], ["N", 0.4967, 0.3265, 0.0126], ["N", 0.6664, 0.6634, 0.0132], ["N", 0.8322, 0.9978, 0.0129], ["N", 0.6662, 0.1644, 0.0141], ["N", 0.8352, 0.4969, 0.0138], ["N", 0.0022, 0.834, 0.0116], ["N", 0.0028, 0.3308, 0.0138], ["Ga", 0.1676, 0.6667, 0.0529], ["Ga", 0.3311, 0.9998, 0.0533], ["Ga", 0.1671, 0.1664, 0.0519], ["Ga", 0.3328, 0.4994, 0.0528], ["Ga", 0.4995, 0.8304, 0.0535], ["Ga", 0.4984, 0.332, 0.0525], ["Ga", 0.6646, 0.666, 0.0537], ["Ga", 0.8338, 0.9995, 0.0526], ["Ga", 0.668, 0.1675, 0.0542], ["Ga", 0.8339, 0.4983, 0.0541], ["Ga", 0.0027, 0.8363, 0.0529], ["Ga", 0.0017, 0.3333, 0.0532], ["N", 0.0, 0.5, 0.066], ["N", 0.1667, 0.8333, 0.066], ["N", 0.0, 0.0, 0.066], ["N", 0.1667, 0.3333, 0.066], ["N", 0.3333, 0.6667, 0.066], ["N", 0.3333, 0.1667, 0.066], ["N", 0.5, 0.5, 0.066], ["N", 0.6667, 0.8333, 0.066], ["N", 0.5, 0.0, 0.066], ["N", 0.6667, 0.3333, 0.066], ["N", 0.8333, 0.6667, 0.066], ["N", 0.8333, 0.1667, 0.066], ["Ga", 0.0, 0.5, 0.1059], ["Ga", 0.1667, 0.8333, 0.1059], ["Ga", 0.0, 0.0, 0.1059], ["Ga", 0.1667, 0.3333, 0.1059], ["Ga", 0.3333, 0.6667, 0.1059], ["Ga", 0.3333, 0.1667, 0.1059], ["Ga", 0.5, 0.5, 0.1059], ["Ga", 0.6667, 0.8333, 0.1059], ["Ga", 0.5, 0.0, 0.1059], ["Ga", 0.6667, 0.3333, 0.1059], ["Ga", 0.8333, 0.6667, 0.1059], ["Ga", 0.8333, 0.1667, 0.1059], ["N", 0.1667, 0.6667, 0.1189], ["N", 0.3333, 1.0, 0.1189], ["N", 0.1667, 0.1667, 0.1189], ["N", 0.3333, 0.5, 0.1189], ["N", 0.5, 0.8333, 0.1189], ["N", 0.5, 0.3333, 0.1189], ["N", 0.6667, 0.6667, 0.1189], ["N", 0.8333, 1.0, 0.1189], ["N", 0.6667, 0.1667, 0.1189], ["N", 0.8333, 0.5, 0.1189], ["N", 0.0, 0.8333, 0.1189], ["N", 1.0, 0.3333, 0.1189], ["Ga", 0.1667, 0.6667, 0.1588], ["Ga", 0.3333, 1.0, 0.1588], ["Ga", 0.1667, 0.1667, 0.1588], ["Ga", 0.3333, 0.5, 0.1588], ["Ga", 0.5, 0.8333, 0.1588], ["Ga", 0.5, 0.3333, 0.1588], ["Ga", 0.6667, 0.6667, 0.1588], ["Ga", 0.8333, 1.0, 0.1588], ["Ga", 0.6667, 0.1667, 0.1588], ["Ga", 0.8333, 0.5, 0.1588], ["Ga", 0.0, 0.8333, 0.1588], ["Ga", 1.0, 0.3333, 0.1588], ["N", 0.0, 0.5, 0.1719], ["N", 0.1667, 0.8333, 0.1719], ["N", 0.0, 0.0, 0.1719], ["N", 0.1667, 0.3333, 0.1719], ["N", 0.3333, 0.6667, 0.1719], ["N", 0.3333, 0.1667, 0.1719], ["N", 0.5, 0.5, 0.1719], ["N", 0.6667, 0.8333, 0.1719], ["N", 0.5, 0.0, 0.1719], ["N", 0.6667, 0.3333, 0.1719], ["N", 0.8333, 0.6667, 0.1719], ["N", 0.8333, 0.1667, 0.1719], ["Ga", 0.0, 0.5, 0.2118], ["Ga", 0.1667, 0.8333, 0.2118], ["Ga", 0.0, 0.0, 0.2118], ["Ga", 0.1667, 0.3333, 0.2118], ["Ga", 0.3333, 0.6667, 0.2118], ["Ga", 0.3333, 0.1667, 0.2118], ["Ga", 0.5, 0.5, 0.2118], ["Ga", 0.6667, 0.8333, 0.2118], ["Ga", 0.5, 0.0, 0.2118], ["Ga", 0.6667, 0.3333, 0.2118], ["Ga", 0.8333, 0.6667, 0.2118], ["Ga", 0.8333, 0.1667, 0.2118], ["N", 0.1667, 0.6667, 0.2248], ["N", 0.3333, 1.0, 0.2248], ["N", 0.1667, 0.1667, 0.2248], ["N", 0.3333, 0.5, 0.2248], ["N", 0.5, 0.8333, 0.2248], ["N", 0.5, 0.3333, 0.2248], ["N", 0.6667, 0.6667, 0.2248], ["N", 0.8333, 1.0, 0.2248], ["N", 0.6667, 0.1667, 0.2248], ["N", 0.8333, 0.5, 0.2248], ["N", 0.0, 0.8333, 0.2248], ["N", 1.0, 0.3333, 0.2248], ["H", 0.3333, 1.0, 0.2456], ["H", 0.1667, 0.1667, 0.2456], ["H", 0.3333, 0.5, 0.2456], ["H", 0.5, 0.8333, 0.2456], ["H", 0.6667, 0.6667, 0.2456], ["H", 0.6667, 0.1667, 0.2456], ["H", 0.8333, 0.5, 0.2456], ["H", 0.0, 0.8333, 0.2456], ["H", 1.0, 0.3333, 0.2456], ["O", 0.1954, 0.0323, 0.7559], ["Ga", 0.812, 0.0102, 0.9507], ["O", 0.6114, 0.6965, 0.7525], ["Ca", 0.7239, 0.1091, 0.8878], ["Ga", 0.8542, 0.0229, 0.6309], ["O", 0.4986, 0.4969, 0.9629], ["O", 0.1649, 0.7304, 0.7584], ["O", 0.4721, 0.4716, 0.8542], ["O", 0.1233, 0.7253, 0.7045], ["N", 0.3298, 0.6545, 0.9608], ["Ga", 0.1278, 0.9479, 0.828], ["Ca", 0.8326, 0.5082, 0.6347], ["O", 0.2742, 0.5171, 0.6613], ["O", 0.3594, 0.1691, 0.6114], ["Ga", 0.8579, 0.015, 0.8474], ["Ga", 0.9974, 0.8469, 0.6261], ["Ga", 0.4886, 0.4871, 0.8913], ["O", 0.7065, 0.0911, 0.6726], ["Ga", 0.174, 0.4197, 0.792], ["O", 0.1897, 0.3342, 0.9623], ["O", 0.4886, 0.9032, 0.7091], ["O", 0.0101, 0.2923, 0.8082], ["O", 0.3419, 0.1267, 0.9607], ["Ga", 0.2477, 0.5538, 0.8903], ["Ga", 0.367, 0.5621, 0.8381], ["Ga", 0.0963, 0.8509, 0.7692], ["Ca", 0.0149, 0.5259, 0.7355], ["N", 0.1642, 0.6502, 0.908], ["O", 0.4021, 0.6898, 0.8698], ["O", 0.6529, 0.6581, 0.8973], ["Ga", 0.9876, 0.3432, 0.6247], ["Ga", 0.2845, 0.1734, 0.7831], ["Ga", 0.5369, 0.0625, 0.6857], ["O", 0.1318, 0.0967, 0.8088], ["Ga", 0.3133, 0.5121, 0.625], ["Ga", 0.0819, 0.9663, 0.8812], ["O", 0.6817, 0.3314, 0.9644], ["Ga", 0.8367, 0.3459, 0.9478], ["O", 0.4723, 0.9408, 0.8284], ["O", 0.42, 0.1707, 0.8046], ["O", 0.7953, 0.4648, 0.7541], ["Ca", 0.9604, 0.4202, 0.8411], ["Ga", 0.7506, 0.4402, 0.8995], ["O", 0.4822, 0.9807, 0.6087], ["Ga", 0.1429, 0.1958, 0.6319], ["O", 0.8298, 0.9473, 0.7337], ["O", 0.1617, 0.2716, 0.7074], ["Ga", 0.3448, 0.005, 0.6263], ["O", 0.6139, 0.4644, 0.6574], ["O", 0.6789, 0.8347, 0.9621], ["O", 0.9565, 0.9102, 0.8499], ["O", 0.3097, 0.4053, 0.8114], ["O", 0.9742, 0.5617, 0.804], ["O", 0.5365, 0.193, 0.7087], ["O", 0.3811, 0.9737, 0.6613], ["Ca", 0.1616, 0.2569, 0.8478], ["O", 0.5361, 0.6946, 0.8202], ["Ga", 0.9772, 0.7329, 0.6913], ["O", 0.7414, 0.2588, 0.8259], ["Ca", 0.6893, 0.8892, 0.6896], ["Ca", 0.6113, 0.9037, 0.7543], ["O", 0.8762, 0.5433, 0.8719], ["Ga", 0.1575, 0.6859, 0.7962], ["O", 0.8504, 0.5728, 0.9264], ["Ca", 0.5021, 0.32, 0.9418], ["O", 0.9763, 0.0086, 0.9604], ["O", 0.8131, 0.6829, 0.7083], ["O", 0.1667, 0.1457, 0.8902], ["Ca", 0.3523, 0.8636, 0.8676], ["O", 0.0017, 0.4855, 0.9632], ["Ca", 0.297, 0.9565, 0.9295], ["N", 0.0183, 0.021, 0.6139], ["O", 0.936, 0.1822, 0.8641], ["O", 0.5189, 0.7786, 0.6567], ["O", 0.8005, 0.3088, 0.9118], ["O", 0.3076, 0.2772, 0.6527], ["Ga", 0.8133, 0.1783, 0.803], ["O", 0.4711, 0.4961, 0.6114], ["Ca", 0.5827, 0.3281, 0.8321], ["O", 0.18, 0.4629, 0.8573], ["O", 0.4824, 0.9678, 0.9041], ["Ga", 0.4038, 0.9957, 0.7996], ["Ca", 0.6624, 0.6822, 0.6385], ["Ga", 0.2869, 0.3806, 0.6806], ["Ca", 0.3301, 0.9459, 0.7317], ["Ga", 0.0011, 0.6546, 0.9004], ["N", 0.9035, 0.7697, 0.7721], ["O", 0.6923, 0.5321, 0.8101], ["O", 0.4824, 0.0029, 0.7666], ["O", 0.1724, 0.8682, 0.6113], ["O", 0.6435, 0.3565, 0.6099], ["N", 0.1995, 0.8718, 0.8035], ["Ga", 0.5966, 0.8783, 0.8279], ["Ca", 0.9676, 0.1888, 0.7326], ["O", 0.8196, 0.8868, 0.6561], ["O", 0.6797, 0.8998, 0.8633], ["N", 0.3276, 0.4619, 0.9108], ["O", 0.4234, 0.4684, 0.7077], ["O", 0.845, 0.1671, 0.6099], ["Ga", 0.4924, 0.3496, 0.6299], ["Ca", 0.5203, 0.5408, 0.7862], ["Ga", 0.3425, 0.5012, 0.9483], ["O", 0.5619, 0.3619, 0.8972], ["O", 0.8319, 0.179, 0.9636], ["O", 0.9859, 0.4905, 0.6067], ["Ca", 0.3154, 0.7379, 0.6772], ["Ca", 0.8191, 0.7625, 0.9291], ["Ga", 0.5135, 0.845, 0.6236], ["O", 0.8017, 0.1471, 0.7655], ["O", 0.9287, 0.3984, 0.6556], ["Ca", 0.9292, 0.9965, 0.7815], ["O", 0.6782, 0.8675, 0.6084], ["O", 0.1591, 0.41, 0.7542], ["O", 0.8853, 0.3076, 0.7129], ["Ca", 0.6788, 0.2355, 0.746], ["O", 0.3732, 0.3301, 0.7616], ["O", 0.0338, 0.8364, 0.9078], ["Ca", 0.6072, 0.4367, 0.7027], ["Ga", 0.2893, 0.3756, 0.7348], ["Ga", 0.8765, 0.2513, 0.6774], ["O", 0.212, 0.9504, 0.8602], ["Ga", 0.1675, 0.6424, 0.9467], ["Ca", 0.561, 0.8035, 0.9052], ["Ga", 0.7921, 0.7625, 0.7413], ["O", 0.3567, 0.6816, 0.6087], ["O", 0.1638, 0.7987, 0.9615], ["O", 0.254, 0.6028, 0.8061], ["O", 0.9877, 0.1894, 0.6545], ["Ca", 0.0876, 0.2057, 0.9241], ["Ga", 0.8346, 0.5762, 0.785], ["N", 0.1578, 0.3501, 0.6108], ["Ca", 0.7013, 0.6759, 0.8488], ["N", 0.7755, 0.9924, 0.8121], ["O", 0.9771, 0.7349, 0.6553], ["O", 0.8411, 0.6968, 0.6092], ["O", 0.8082, 0.9962, 0.9146]]}, "structure_after_r2scan": {"lattice_angstrom": [[9.567, 5.524, 0.0], [-9.567, 5.524, 0.0], [0.0, 0.0, 49.055]], "sites_fractional": [["Ga", 0.998, 0.5018, 0.5703], ["Ga", 0.1661, 0.838, 0.5736], ["Ga", 0.0065, 0.0071, 0.5738], ["Ga", 0.1632, 0.336, 0.5719], ["Ga", 0.3342, 0.6715, 0.5705], ["Ga", 0.3374, 0.1691, 0.5725], ["Ga", 0.4952, 0.5007, 0.5719], ["Ga", 0.6715, 0.8403, 0.5706], ["Ga", 0.5008, 0.0025, 0.5707], ["Ga", 0.6648, 0.3387, 0.5732], ["Ga", 0.8338, 0.6713, 0.5721], ["Ga", 0.8332, 0.1679, 0.5717], ["N", 0.1676, 0.6729, 0.5593], ["N", 0.3333, 0.0019, 0.559], ["N", 0.1717, 0.1717, 0.5596], ["N", 0.3311, 0.5028, 0.5586], ["N", 0.5026, 0.8372, 0.5581], ["N", 0.4979, 0.3366, 0.5588], ["N", 0.6637, 0.6679, 0.5596], ["N", 0.8394, 0.0045, 0.5586], ["N", 0.6668, 0.1712, 0.5596], ["N", 0.8307, 0.504, 0.5586], ["N", 0.0016, 0.8385, 0.5594], ["N", 0.9979, 0.3337, 0.5577], ["Ga", 0.1667, 0.6681, 0.5193], ["Ga", 0.3327, 0.0001, 0.5192], ["Ga", 0.1673, 0.1671, 0.5196], ["Ga", 0.3329, 0.4998, 0.519], ["Ga", 0.5005, 0.8339, 0.5186], ["Ga", 0.4996, 0.3335, 0.5193], ["Ga", 0.6663, 0.6664, 0.5194], ["Ga", 0.8351, 0.0011, 0.5191], ["Ga", 0.6672, 0.168, 0.5195], ["Ga", 0.8324, 0.5004, 0.5192], ["Ga", 0.0005, 0.8343, 0.5196], ["Ga", 0.9998, 0.333, 0.5187], ["N", 0.0, 0.5, 0.506], ["N", 0.1667, 0.8333, 0.506], ["N", 0.0, 0.0, 0.506], ["N", 0.1667, 0.3333, 0.506], ["N", 0.3333, 0.6667, 0.506], ["N", 0.3333, 0.1667, 0.506], ["N", 0.5, 0.5, 0.506], ["N", 0.6667, 0.8333, 0.506], ["N", 0.5, 0.0, 0.506], ["N", 0.6667, 0.3333, 0.506], ["N", 0.8333, 0.6667, 0.506], ["N", 0.8333, 0.1667, 0.506], ["Ga", 0.0, 0.5, 0.4661], ["Ga", 0.1667, 0.8333, 0.4661], ["Ga", 0.0, 0.0, 0.4661], ["Ga", 0.1667, 0.3333, 0.4661], ["Ga", 0.3333, 0.6667, 0.4661], ["Ga", 0.3333, 0.1667, 0.4661], ["Ga", 0.5, 0.5, 0.4661], ["Ga", 0.6667, 0.8333, 0.4661], ["Ga", 0.5, 0.0, 0.4661], ["Ga", 0.6667, 0.3333, 0.4661], ["Ga", 0.8333, 0.6667, 0.4661], ["Ga", 0.8333, 0.1667, 0.4661], ["N", 0.1667, 0.6667, 0.453], ["N", 0.3333, 1.0, 0.453], ["N", 0.1667, 0.1667, 0.453], ["N", 0.3333, 0.5, 0.453], ["N", 0.5, 0.8333, 0.453], ["N", 0.5, 0.3333, 0.453], ["N", 0.6667, 0.6667, 0.453], ["N", 0.8333, 1.0, 0.453], ["N", 0.6667, 0.1667, 0.453], ["N", 0.8333, 0.5, 0.453], ["N", 0.0, 0.8333, 0.453], ["N", 1.0, 0.3333, 0.453], ["Ga", 0.1667, 0.6667, 0.4131], ["Ga", 0.3333, 1.0, 0.4131], ["Ga", 0.1667, 0.1667, 0.4131], ["Ga", 0.3333, 0.5, 0.4131], ["Ga", 0.5, 0.8333, 0.4131], ["Ga", 0.5, 0.3333, 0.4131], ["Ga", 0.6667, 0.6667, 0.4131], ["Ga", 0.8333, 1.0, 0.4131], ["Ga", 0.6667, 0.1667, 0.4131], ["Ga", 0.8333, 0.5, 0.4131], ["Ga", 0.0, 0.8333, 0.4131], ["Ga", 1.0, 0.3333, 0.4131], ["N", 0.0, 0.5, 0.4001], ["N", 0.1667, 0.8333, 0.4001], ["N", 0.0, 0.0, 0.4001], ["N", 0.1667, 0.3333, 0.4001], ["N", 0.3333, 0.6667, 0.4001], ["N", 0.3333, 0.1667, 0.4001], ["N", 0.5, 0.5, 0.4001], ["N", 0.6667, 0.8333, 0.4001], ["N", 0.5, 0.0, 0.4001], ["N", 0.6667, 0.3333, 0.4001], ["N", 0.8333, 0.6667, 0.4001], ["N", 0.8333, 0.1667, 0.4001], ["Ga", 0.0, 0.5, 0.3602], ["Ga", 0.1667, 0.8333, 0.3602], ["Ga", 0.0, 0.0, 0.3602], ["Ga", 0.1667, 0.3333, 0.3602], ["Ga", 0.3333, 0.6667, 0.3602], ["Ga", 0.3333, 0.1667, 0.3602], ["Ga", 0.5, 0.5, 0.3602], ["Ga", 0.6667, 0.8333, 0.3602], ["Ga", 0.5, 0.0, 0.3602], ["Ga", 0.6667, 0.3333, 0.3602], ["Ga", 0.8333, 0.6667, 0.3602], ["Ga", 0.8333, 0.1667, 0.3602], ["N", 0.1667, 0.6667, 0.3471], ["N", 0.3333, 1.0, 0.3471], ["N", 0.1667, 0.1667, 0.3471], ["N", 0.3333, 0.5, 0.3471], ["N", 0.5, 0.8333, 0.3471], ["N", 0.5, 0.3333, 0.3471], ["N", 0.6667, 0.6667, 0.3471], ["N", 0.8333, 1.0, 0.3471], ["N", 0.6667, 0.1667, 0.3471], ["N", 0.8333, 0.5, 0.3471], ["N", 0.0, 0.8333, 0.3471], ["N", 1.0, 0.3333, 0.3471], ["H", 0.3333, 1.0, 0.3263], ["H", 0.1667, 0.1667, 0.3263], ["H", 0.3333, 0.5, 0.3263], ["H", 0.5, 0.8333, 0.3263], ["H", 0.6667, 0.6667, 0.3263], ["H", 0.6667, 0.1667, 0.3263], ["H", 0.8333, 0.5, 0.3263], ["H", 0.0, 0.8333, 0.3263], ["H", 1.0, 0.3333, 0.3263], ["Ga", 0.0044, 0.4973, 0.0008], ["Ga", 0.1665, 0.8242, 0.9984], ["Ga", 0.999, 0.9981, 0.9979], ["Ga", 0.1679, 0.3293, 0.9968], ["Ga", 0.3319, 0.6606, 0.9984], ["Ga", 0.332, 0.1566, 0.9968], ["Ga", 0.4963, 0.4939, 0.9998], ["Ga", 0.6649, 0.8312, 0.9979], ["Ga", 0.498, 0.9961, 0.0065], ["Ga", 0.6643, 0.331, 0.0001], ["Ga", 0.8339, 0.664, 0.0064], ["Ga", 0.835, 0.1677, 0.0019], ["N", 0.1669, 0.6626, 0.0138], ["N", 0.3289, 0.9918, 0.0135], ["N", 0.1677, 0.1617, 0.0113], ["N", 0.332, 0.4949, 0.0133], ["N", 0.5001, 0.8294, 0.013], ["N", 0.4972, 0.3268, 0.0126], ["N", 0.6658, 0.6648, 0.0125], ["N", 0.8318, 0.9976, 0.0129], ["N", 0.6656, 0.1651, 0.0137], ["N", 0.8344, 0.4967, 0.0135], ["N", 0.0023, 0.8323, 0.0122], ["N", 0.0033, 0.3309, 0.0134], ["Ga", 0.1674, 0.6665, 0.0528], ["Ga", 0.3311, 0.9996, 0.0532], ["Ga", 0.1673, 0.1671, 0.0514], ["Ga", 0.332, 0.4986, 0.0523], ["Ga", 0.4996, 0.8307, 0.0531], ["Ga", 0.4985, 0.332, 0.0522], ["Ga", 0.6645, 0.6664, 0.0531], ["Ga", 0.8334, 0.9993, 0.0524], ["Ga", 0.6676, 0.1676, 0.0538], ["Ga", 0.8339, 0.4983, 0.0536], ["Ga", 0.0025, 0.8357, 0.0529], ["Ga", 0.0023, 0.3335, 0.0528], ["N", 0.0, 0.5, 0.066], ["N", 0.1667, 0.8333, 0.066], ["N", 0.0, 0.0, 0.066], ["N", 0.1667, 0.3333, 0.066], ["N", 0.3333, 0.6667, 0.066], ["N", 0.3333, 0.1667, 0.066], ["N", 0.5, 0.5, 0.066], ["N", 0.6667, 0.8333, 0.066], ["N", 0.5, 0.0, 0.066], ["N", 0.6667, 0.3333, 0.066], ["N", 0.8333, 0.6667, 0.066], ["N", 0.8333, 0.1667, 0.066], ["Ga", 0.0, 0.5, 0.1059], ["Ga", 0.1667, 0.8333, 0.1059], ["Ga", 0.0, 0.0, 0.1059], ["Ga", 0.1667, 0.3333, 0.1059], ["Ga", 0.3333, 0.6667, 0.1059], ["Ga", 0.3333, 0.1667, 0.1059], ["Ga", 0.5, 0.5, 0.1059], ["Ga", 0.6667, 0.8333, 0.1059], ["Ga", 0.5, 0.0, 0.1059], ["Ga", 0.6667, 0.3333, 0.1059], ["Ga", 0.8333, 0.6667, 0.1059], ["Ga", 0.8333, 0.1667, 0.1059], ["N", 0.1667, 0.6667, 0.1189], ["N", 0.3333, 1.0, 0.1189], ["N", 0.1667, 0.1667, 0.1189], ["N", 0.3333, 0.5, 0.1189], ["N", 0.5, 0.8333, 0.1189], ["N", 0.5, 0.3333, 0.1189], ["N", 0.6667, 0.6667, 0.1189], ["N", 0.8333, 1.0, 0.1189], ["N", 0.6667, 0.1667, 0.1189], ["N", 0.8333, 0.5, 0.1189], ["N", 0.0, 0.8333, 0.1189], ["N", 1.0, 0.3333, 0.1189], ["Ga", 0.1667, 0.6667, 0.1588], ["Ga", 0.3333, 1.0, 0.1588], ["Ga", 0.1667, 0.1667, 0.1588], ["Ga", 0.3333, 0.5, 0.1588], ["Ga", 0.5, 0.8333, 0.1588], ["Ga", 0.5, 0.3333, 0.1588], ["Ga", 0.6667, 0.6667, 0.1588], ["Ga", 0.8333, 1.0, 0.1588], ["Ga", 0.6667, 0.1667, 0.1588], ["Ga", 0.8333, 0.5, 0.1588], ["Ga", 0.0, 0.8333, 0.1588], ["Ga", 1.0, 0.3333, 0.1588], ["N", 0.0, 0.5, 0.1719], ["N", 0.1667, 0.8333, 0.1719], ["N", 0.0, 0.0, 0.1719], ["N", 0.1667, 0.3333, 0.1719], ["N", 0.3333, 0.6667, 0.1719], ["N", 0.3333, 0.1667, 0.1719], ["N", 0.5, 0.5, 0.1719], ["N", 0.6667, 0.8333, 0.1719], ["N", 0.5, 0.0, 0.1719], ["N", 0.6667, 0.3333, 0.1719], ["N", 0.8333, 0.6667, 0.1719], ["N", 0.8333, 0.1667, 0.1719], ["Ga", 0.0, 0.5, 0.2118], ["Ga", 0.1667, 0.8333, 0.2118], ["Ga", 0.0, 0.0, 0.2118], ["Ga", 0.1667, 0.3333, 0.2118], ["Ga", 0.3333, 0.6667, 0.2118], ["Ga", 0.3333, 0.1667, 0.2118], ["Ga", 0.5, 0.5, 0.2118], ["Ga", 0.6667, 0.8333, 0.2118], ["Ga", 0.5, 0.0, 0.2118], ["Ga", 0.6667, 0.3333, 0.2118], ["Ga", 0.8333, 0.6667, 0.2118], ["Ga", 0.8333, 0.1667, 0.2118], ["N", 0.1667, 0.6667, 0.2248], ["N", 0.3333, 1.0, 0.2248], ["N", 0.1667, 0.1667, 0.2248], ["N", 0.3333, 0.5, 0.2248], ["N", 0.5, 0.8333, 0.2248], ["N", 0.5, 0.3333, 0.2248], ["N", 0.6667, 0.6667, 0.2248], ["N", 0.8333, 1.0, 0.2248], ["N", 0.6667, 0.1667, 0.2248], ["N", 0.8333, 0.5, 0.2248], ["N", 0.0, 0.8333, 0.2248], ["N", 1.0, 0.3333, 0.2248], ["H", 0.3333, 1.0, 0.2456], ["H", 0.1667, 0.1667, 0.2456], ["H", 0.3333, 0.5, 0.2456], ["H", 0.5, 0.8333, 0.2456], ["H", 0.6667, 0.6667, 0.2456], ["H", 0.6667, 0.1667, 0.2456], ["H", 0.8333, 0.5, 0.2456], ["H", 0.0, 0.8333, 0.2456], ["H", 1.0, 0.3333, 0.2456], ["O", 0.2095, 0.033, 0.7538], ["Ga", 0.8224, 0.0165, 0.9509], ["O", 0.6175, 0.6958, 0.7509], ["Ca", 0.7281, 0.1208, 0.8882], ["Ga", 0.8527, 0.0197, 0.6302], ["O", 0.4916, 0.4878, 0.9629], ["O", 0.1677, 0.7319, 0.7585], ["O", 0.488, 0.4872, 0.8539], ["O", 0.1308, 0.7195, 0.7041], ["N", 0.3287, 0.6532, 0.9609], ["Ga", 0.1505, 0.97, 0.8271], ["Ca", 0.8337, 0.507, 0.6351], ["O", 0.2746, 0.5135, 0.6609], ["O", 0.3628, 0.1648, 0.6112], ["Ga", 0.8762, 0.0298, 0.8504], ["Ga", 0.9818, 0.8453, 0.6288], ["Ga", 0.5078, 0.5041, 0.891], ["O", 0.7113, 0.0808, 0.6718], ["Ga", 0.1871, 0.4316, 0.792], ["O", 0.1801, 0.3323, 0.9596], ["O", 0.4959, 0.898, 0.7086], ["O", 0.0255, 0.3061, 0.8092], ["O", 0.3564, 0.1234, 0.9616], ["Ga", 0.2678, 0.5741, 0.8893], ["Ga", 0.384, 0.5785, 0.8374], ["Ga", 0.1043, 0.8567, 0.7693], ["Ca", 0.0237, 0.5247, 0.7361], ["N", 0.18, 0.6625, 0.908], ["O", 0.4182, 0.7095, 0.8682], ["O", 0.674, 0.6752, 0.8965], ["Ga", 0.9847, 0.3399, 0.6244], ["Ga", 0.2992, 0.1766, 0.7802], ["Ga", 0.5439, 0.0572, 0.6856], ["O", 0.1485, 0.1103, 0.8059], ["Ga", 0.3109, 0.5069, 0.6247], ["Ga", 0.1209, 0.9982, 0.8807], ["O", 0.6828, 0.3377, 0.9633], ["Ga", 0.8373, 0.3437, 0.9483], ["O", 0.4901, 0.954, 0.8278], ["O", 0.4388, 0.18, 0.8014], ["O", 0.8086, 0.4654, 0.7551], ["Ca", 0.9725, 0.4321, 0.8421], ["Ga", 0.7691, 0.4609, 0.9003], ["O", 0.4782, 0.9744, 0.6085], ["Ga", 0.1398, 0.1925, 0.6319], ["O", 0.8347, 0.947, 0.7321], ["O", 0.1668, 0.2731, 0.7074], ["Ga", 0.3403, 0.9973, 0.6267], ["O", 0.6114, 0.4591, 0.6571], ["O", 0.6718, 0.8469, 0.9607], ["O", 0.9875, 0.9373, 0.8506], ["O", 0.3253, 0.4204, 0.8111], ["O", 0.9854, 0.5724, 0.8055], ["O", 0.5513, 0.1943, 0.7075], ["O", 0.3865, 0.9687, 0.6612], ["Ca", 0.1786, 0.2728, 0.8457], ["O", 0.5556, 0.7097, 0.8195], ["Ga", 0.9836, 0.7271, 0.6916], ["O", 0.7549, 0.2663, 0.8271], ["Ca", 0.7002, 0.8821, 0.689], ["Ca", 0.6165, 0.9019, 0.7527], ["O", 0.8935, 0.5592, 0.8717], ["Ga", 0.1672, 0.6945, 0.7966], ["O", 0.8738, 0.5994, 0.9255], ["Ca", 0.4962, 0.317, 0.94], ["O", 0.9658, 0.9829, 0.9614], ["O", 0.8198, 0.6813, 0.7082], ["O", 0.1912, 0.1754, 0.8898], ["Ca", 0.3709, 0.8848, 0.867], ["O", 0.0012, 0.4873, 0.963], ["Ca", 0.3076, 0.9518, 0.9306], ["N", 0.0172, 0.0201, 0.6132], ["O", 0.9562, 0.1988, 0.8675], ["O", 0.5247, 0.7745, 0.6563], ["O", 0.8164, 0.3245, 0.9117], ["O", 0.3061, 0.2728, 0.6521], ["Ga", 0.8292, 0.1874, 0.8042], ["O", 0.4675, 0.4891, 0.6109], ["Ca", 0.5919, 0.3315, 0.8316], ["O", 0.1956, 0.4773, 0.8569], ["O", 0.4974, 0.9786, 0.9043], ["Ga", 0.4169, 0.0013, 0.7987], ["Ca", 0.6545, 0.6719, 0.6377], ["Ga", 0.2898, 0.3779, 0.6801], ["Ca", 0.3317, 0.9347, 0.7313], ["Ga", 0.0213, 0.6724, 0.8993], ["N", 0.9108, 0.7743, 0.7721], ["O", 0.7011, 0.5361, 0.8099], ["O", 0.4894, 0.001, 0.7653], ["O", 0.168, 0.8674, 0.6116], ["O", 0.6454, 0.3581, 0.6094], ["N", 0.2119, 0.8815, 0.8032], ["Ga", 0.6152, 0.8917, 0.8291], ["Ca", 0.975, 0.188, 0.7332], ["O", 0.8304, 0.876, 0.6536], ["O", 0.6949, 0.9161, 0.8649], ["N", 0.3491, 0.4861, 0.9099], ["O", 0.4285, 0.4718, 0.7064], ["O", 0.8432, 0.1647, 0.6095], ["Ga", 0.4918, 0.3435, 0.6297], ["Ca", 0.5312, 0.5479, 0.786], ["Ga", 0.3419, 0.5012, 0.9477], ["O", 0.5806, 0.3788, 0.8971], ["O", 0.8325, 0.1802, 0.9639], ["O", 0.9835, 0.4867, 0.6065], ["Ca", 0.3217, 0.7323, 0.6778], ["Ca", 0.8535, 0.7925, 0.9267], ["Ga", 0.5132, 0.8426, 0.6239], ["O", 0.8115, 0.1462, 0.7668], ["O", 0.9226, 0.3888, 0.6554], ["Ca", 0.9337, 0.9997, 0.7824], ["O", 0.6781, 0.867, 0.6082], ["O", 0.1682, 0.4169, 0.7541], ["O", 0.8894, 0.3019, 0.7129], ["Ca", 0.6869, 0.2352, 0.7467], ["O", 0.3843, 0.3378, 0.7602], ["O", 0.0712, 0.8608, 0.9058], ["Ca", 0.6092, 0.4329, 0.7026], ["Ga", 0.2967, 0.3829, 0.7342], ["Ga", 0.8786, 0.2444, 0.6777], ["O", 0.2538, 0.9972, 0.858], ["Ga", 0.1676, 0.6423, 0.9467], ["Ca", 0.5732, 0.8111, 0.906], ["Ga", 0.8005, 0.764, 0.741], ["O", 0.3594, 0.678, 0.6084], ["O", 0.1633, 0.7979, 0.9618], ["O", 0.2708, 0.6166, 0.805], ["O", 0.9849, 0.1801, 0.6544], ["Ca", 0.0726, 0.2373, 0.9138], ["Ga", 0.8456, 0.5808, 0.7854], ["N", 0.1546, 0.3464, 0.6106], ["Ca", 0.7155, 0.6826, 0.848], ["N", 0.7978, 0.007, 0.815], ["O", 0.9831, 0.7301, 0.6556], ["O", 0.8374, 0.6933, 0.6094], ["O", 0.8321, 0.0197, 0.9146]]}, "definitions": "The barrier for holes is the channel's valence edge less the insulator's, and that for electrons is the insulator's conduction edge less the channel's. By our own rule, the glass's valence edge passes over one filled level for every 20 anions, which in oxides usually puts it 0.2 to 0.7 eV under the highest, and with nitrogen can put it further. Its conduction edge passes over up to as many empty levels that are spread over fewer than ten atoms.", "run_times": ["r²SCAN and HSE06 on the channel's crystal (4 atoms): 11 s on 16 vCPUs (Intel Xeon).", "melt, quench and vibrations of the glass with PET-MAD, 6 runs (123 atoms): 1,200 to 4,309 s each on 4 vCPUs (AMD EPYC, Intel Xeon).", "r²SCAN relaxation of the glass in the DFT code, 6 runs (123 atoms): 210 to 453 s each on 16 vCPUs (AMD EPYC, Intel Xeon).", "levels of the glass in the DFT code, once with HSE06 and twice with dielectric-dependent PBE0, 6 runs (123 atoms): 663 to 2,049 s each on 16 vCPUs (Intel Xeon).", "melt and quench of the insulator on the channel with PET-MAD, 10 runs (304 atoms): 701 to 2,039 s each on 16 vCPUs (AMD EPYC, Intel Xeon).", "r²SCAN relaxation of the stack in the DFT code, 10 runs (394 atoms): 457 to 940 s each on 16 vCPUs (Intel Xeon)."]}